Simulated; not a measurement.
{"formula": "PdCuIn4", "space_group": "P4/mmm", "property": "relaxed structure and formation energy", "method": {"name": "r²SCAN", "program": "dft", "known_error": "On alloys and other crystals with few anions or none in our tests, it missed measured formation enthalpies by 0.05 eV per atom and volumes by 1.5% on average. Its competing phases and elements may have used any of our builds. Put on one zero, their energies agreed within 0.13 meV per atom in nine of ten, but about one magnetic run in fifty ended in another state."}, "notes": ["A learned potential took the relaxation's first steps, and DFT finished it. No distortion of lower symmetry was looked for, except any that an order of spins or orbitals brings, so the crystal may be unstable against one.", "The hull is built from a list of measured and predicted phases of these elements, in the same method. Most of those were relaxed by a learned potential and then loosely by DFT, which in a few left the potential's cell as it was.", "In our tests the cohesive energies of 22 transition metals missed by 0.4 eV per atom on average, and a compound carries its elements' errors in proportion.", "The states at the Fermi level are averaged over about 0.1 eV.", "The formation energy is relative to fcc Pd (ferromagnetic in r²SCAN, unlike the real metal; the moments lower that metal by about 10 meV per Pd atom), fcc Cu and tetragonal In."], "structure": {"cell": {"a": 4.486, "c": 6.343}, "sites": [["Pd", "1a", 0, 0, 0], ["Cu", "1d", 0.5, 0.5, 0.5], ["In", "4i", 0, 0.5, 0.2546]], "relaxed_in": "r²SCAN", "before_relaxation": {"source": "a guess, made by putting other elements into a known structure and scaling its cell", "space_group": "P4/mmm", "cell": {"a": 4.551, "c": 6.409}, "sites": [["Pd", "1a", 0, 0, 0], ["Cu", "1d", 0.5, 0.5, 0.5], ["In", "4i", 0, 0.5, 0.2538]]}}, "values": {"formation_energy_eV_per_atom": -0.285, "energy_above_hull_meV_per_atom": 2, "cohesive_energy_eV_per_atom": 3.22, "band_gap_eV": 0.0, "states_at_fermi_level_per_eV_per_atom": 0.34, "unenhanced_sommerfeld_coefficient_mJ_per_K2_per_mol_of_atoms": 0.81, "density_g_per_cm3": 8.19, "volume_Å3_per_atom": 21.27, "magnetic_order": "none", "dimensions_of_bonding": 3, "is_polar": false, "nearest_neighbours_Å": {"Cu–In": 2.73, "Pd–In": 2.76}, "neighbours": {"Pd": "8 In at 2.76 Å [cube]", "Cu": "8 In at 2.73 Å [cube]", "In": "2 Cu at 2.73 Å, 2 Pd at 2.76 Å and 6 In (1 at 3.11, 4 at 3.17 and 1 at 3.23 Å)"}, "lowest_mixture_of_other_formulas": [{"formula": "Pd3In7", "space_group": "Im-3m", "share_of_atoms": 0.556, "formation_energy_eV_per_atom": -0.458, "structure_is_from": "the Materials Project"}, {"formula": "CuIn2", "space_group": "Fm-3m", "share_of_atoms": 0.333, "formation_energy_eV_per_atom": -0.078, "structure_is_by_analogy": true}, {"formula": "CuIn", "space_group": "P6/mmm", "share_of_atoms": 0.111, "formation_energy_eV_per_atom": -0.061, "structure_is_from": "Alexandria"}], "energy_above_that_mixture_meV_per_atom": 2}, "notes_on_the_results": {"notes": ["Another structure of this formula, one from Alexandria in space group I422, lies 52 meV per atom above the crystal.", "No lower state came from starting with parallel spins."]}, "run_times": {"relaxation_and_ground_state": ["The learned potential PET-MAD, first guess at the structure, which DFT may not use (6 atoms): 13 s on 4 vCPUs (AMD EPYC).", "r²SCAN single point, 5 runs (6 atoms): from 9 s (64 k-points, spin-polarised) to 23 s (720 k-points) on 4 vCPUs (Intel Xeon), summing to 69 s.", "r²SCAN relaxation (6 atoms, 294 k-points, 4 steps): 15 s on 4 vCPUs (Intel Xeon).", "r²SCAN relaxation (6 atoms, 720 k-points, 4 steps): 12 s on 16 vCPUs (Intel Xeon).", "r²SCAN single point with band energies (6 atoms, 360 k-points, bands at 186 k-points): 15 s on 4 vCPUs (Intel Xeon).", "Together these used 11 vCPU-minutes."]}}